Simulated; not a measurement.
{"formula": "GeO2", "space_group": "Pbcn", "property": "point defect", "of": {"defect": "F on O's site"}, "method": {"name": "DD-RSH-CAM supercell at one k-point, with the atoms held where r²SCAN left them after a search in PBEsol, and corrected for its size", "program": "VASP 6.6.1, with our DFT code for the band gap and the permittivities, and pydefect 0.10.1 for the correction", "known_error": "Seventeen donors' levels were 0.19 eV from measured ones on average, but the six deeper than 0.1 eV were 0.4 off and the worst 1.7."}, "notes": ["Charges from +1 to −1 were calculated, in a supercell of 96 atoms whose images lie 10.1 Å apart. There, at one mean-value k-point, away from Γ, VASP relaxed eight defect structures with PBEsol, and then, with r²SCAN, the best at each charge that the defect held. A relaxation stops, often at its first step in the second functional, once it is predicted to gain under 4 meV more in the first or 8 meV in the second, and that gain is counted. One that runs out of steps may have up to 50 meV left. The size correction (after Kumagai and Oba) uses a static permittivity of 12.0 to 13.7 by axis.", "Only the nearest neighbours are listed, so longer bonds may be left out.", "The remaining notes are on the crystal's structure and ground state.", "The gap in r²SCAN is typically 20 to 30% too narrow, by our tests."], "caution": "Some of these results are doubtful; see the notes after them.", "structure": {"cell": {"a": 4.31, "b": 5.326, "c": 4.771}, "sites": [["Ge", "4c", 0, 0.1578, 0.25], ["O", "8d", 0.2319, 0.1133, 0.5794]], "relaxed_in": "r²SCAN", "starting_structure": "a calculated one from the Materials Project"}, "values": {"host_band_gap_eV": 5.25, "stable_charges": [1, 0], "transition_levels": [{"charges": "+1/0", "above_valence_band_eV": 5.23, "below_conduction_band_eV": 0.02, "kind": "shallow donor"}]}, "ground_state": {"method": "r²SCAN", "program": "our DFT code", "energy_above_hull_meV_per_atom": 36, "magnetic_order": "none"}, "notes_on_the_results": {"notes": ["VASP then ran DD-RSH-CAM on two of the defect's structures and on the perfect cell, with the atoms held. Those are the states that were stable in r²SCAN or might become so, and the hybrid hasn't tested any other charge. The valence-band top is the perfect cell's highest level, moved by r²SCAN's step from its k-point to the true top, and the gap of 5.2 eV is DD-RSH-CAM's by our DFT code. DD-RSH-CAM's share of exact exchange falls from 100% at short range to 24% at long range, which is the inverse of the crystal's electronic permittivity, and is half way between at 0.3 Å.", "As the Fermi level rises through the gap, the defect's charge goes from +1 to 0. (+1/0) is shallow: no deeper state of its electron was found, and a hydrogen-like model with a calculated band mass of 0.25 free-electron masses binds it by roughly 0.02 eV. No negative state was found to be stable in the gap.", "Counting from the valence-band top, the study from r²SCAN's energies, in HSE06's gap of 4.0 eV, has (+1/0) shallow, about 0.02 eV from the conduction-band bottom by a hydrogen-like model.", "At a charge of +1, it has 3 Ge at 1.98 to 2.12 Å, where O had 3 Ge at 1.87 to 1.94 Å.", "In DD-RSH-CAM some of the charge is in a band at a charge of 0, so that state is left out.", "At a charge of −1 the extra electrons spread widely from each of the search's usual starting structures that settled in PBEsol, whose conduction band lies too low. So four distorted starting structures were relaxed again at a k-point where that band lies 1.21 eV higher. None gave a settled structure with those electrons localised in the gap. A DX centre isn't ruled out.", "These further numbers aren't settled. A state at a charge of 0 isn't counted, since some of the charge is in a band. If it is counted, then by DD-RSH-CAM's own states, at +1 and 0, (+1/0) lies 0.08 eV inside the conduction band. The energy of so spread an electron depends on the cell. At its one k-point, the perfect crystal's lowest empty level lies 0.76 eV above the conduction-band bottom, and the electron gains up to 0.45 eV by exchange with itself.", "A shallow level's depth isn't the hybrid's own, since the model takes its mass and permittivity from the study in r²SCAN. In our tests on nine oxides of Zn, Cd or main-group metals, DD-RSH-CAM's gap was always wider than the measured one, by 0.7 eV on average. So this gap may be too wide, and levels may lie nearer one edge or both than is given.", "The remaining notes are on the crystal's structure and ground state.", "The crystal lies 36 meV per atom above another structure of this formula, one from the Materials Project in space group P4_2/mnm."]}, "run_times": {"this_property": ["Our DFT code, r²SCAN DFPT permittivity and Born charges with their ground state (12 atoms, 150 k-points, further k-points of its own for the field's response): 17 s on 16 vCPUs (AMD EPYC).", "Our DFT code, RPA@r²SCAN dielectric matrix at one q-point with its ground state (12 atoms, 4 k-points, 983 empty bands, 150 eV screening cutoff): 16 s on 16 vCPUs (AMD EPYC).", "Our DFT code, DD-RSH-CAM single point (12 atoms, 108 k-points): 31 s on 16 vCPUs (AMD EPYC).", "Our DFT code, r²SCAN single point (12 atoms, 96 k-points): 5 s on 4 vCPUs (AMD EPYC).", "Our DFT code, HSE06 single point (12 atoms, 108 k-points): 21 s on 16 vCPUs (AMD EPYC).", "Our DFT code, r²SCAN single point with band energies (12 atoms, 216 k-points, bands at 4 k-points): 8 s on 4 vCPUs (AMD EPYC).", "Our DFT code, r²SCAN DFPT Γ-point phonons, permittivity and Born charges with their ground state (12 atoms, 150 k-points, further k-points of its own for the field's response): 25 s on 16 vCPUs (AMD EPYC).", "pydefect, finite-size charge corrections, 12 runs: 2 to 4 s each on 4 vCPUs (AMD EPYC), summing to 34 s.", "Its runs, timed or not, include those on the perfect crystal, and the semilocal search for the defect's structures."]}}